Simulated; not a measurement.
{"formula": "Al2AmCmO6", "space_group": "Imm2", "property": "band gap", "method": {"name": "HSE06, without phonons or spin–orbit coupling", "program": "our DFT code", "known_error": "We have no test on such magnets, and in our tests on four magnetic dioxides of actinides HSE06 missed the measured gap by 0.3 eV on average."}, "notes": ["The least direct gap is taken within one spin.", "With americium this gap may depend on the code: in our one test, of its diiodide, VASP's was 0.4 eV narrower than our DFT code's.", "HSE06's band edges were sought on its k-mesh, at points where the ground state's bands lie at or near their edges, and where its own levels pointed to a narrower gap. So a place that symmetry doesn't fix is usually taken from those bands, and is only rough.", "HSE06 with spin–orbit coupling isn't set up here for magnets.", "Spin–orbit coupling, which is left out, splits a partly filled f shell, and may change this gap markedly.", "Coordinates of k are in the reciprocal axes of the conventional cell.", "The remaining notes are on the crystal's structure and ground state.", "Nearly all the compounds of Am and Cm from which the hull is built are copies of like elements' compounds, so a missing competing phase is likelier than usual.", "A partly filled 5f shell has several states in r²SCAN, and a calculation can end in one that is up to 0.1 eV per atom above the lowest, with another gap and another ranking of the magnetic orders. An order of the 5f electrons can distort a crystal far more here than it really does: in our tests it strained a cubic one by 3.5%. In our tests against measurement, r²SCAN bound trivalent americium too weakly, by about 0.8 eV for each Am atom, and tetravalent by 0.4. So it can make americium divalent where it really isn't.", "The ground state's moments on americium are the spins alone, without the orbital moments that spin–orbit coupling brings. In trivalent americium, the usual kind, the orbital moment cancels the spin, so americium may really have no moment.", "r²SCAN puts the filled 5f levels of americium too high and the empty ones too low, so the real gap may be much wider than r²SCAN's, as it was by 1.5 to 2 eV in our tests of three dioxides.", "The ground state's two gaps alone don't show whether spin–orbit coupling has inverted the bands.", "r²SCAN can choose the wrong magnetic order, or give one to a crystal that really has none."], "values": {"band_gap_eV": 2.75, "gap_type": "indirect", "valence_top_at": "near k = (0.13, 0, 0)", "conduction_bottom_at": "zone-boundary point k = (0, 1, 0)", "least_direct_gap_eV": 3.15, "least_direct_gap_at": "near k = (0.16, 1, 0)", "band_gap_with_spin_orbit_eV": null}, "structure": {"cell": {"a": 5.297, "b": 7.456, "c": 5.352}, "sites": [["Al", "4d", 0, 0.2499, 0], ["Am", "2a", 0, 0, 0.4949], ["Cm", "2b", 0, 0.5, 0.5052], ["O", "2a", 0, 0, 0.9378], ["O", "2b", 0, 0.5, 0.065], ["O", "8e", 0.2494, 0.2841, 0.7491]], "relaxed_in": "r²SCAN", "starting_structure": "a guess, made by putting other elements into another crystal's structure, with its cell estimated from like compounds, by learned potentials and a fit to DFT's volumes"}, "ground_state": {"method": "r²SCAN", "program": "our DFT code", "energy_above_hull_meV_per_atom": 9, "band_gap_eV": 0.12, "band_gap_with_spin_orbit_eV": 0.06, "magnetic_order": "ferrimagnetic"}, "notes_on_the_results": {"notes": ["Both edges belong to the minority spin.", "The remaining notes are on the crystal's structure and ground state.", "The crystal's relaxation began in space group Cm with 10 atoms in the primitive cell, and ended within 0.03 Å of the higher symmetry of space group Imm2."]}, "run_times": {"this_property": ["Our DFT code, HSE06 single point with band energies, 2 runs (10 atoms, 4×4×4 k-mesh, bands at 2 k-points, spin-polarised): 55 s to 2.0 min each on 16 vCPUs (Intel Xeon).", "Our DFT code, PBEsol+U single point, 2 runs (10 atoms, 3×3×3 k-mesh, spin-polarised): 9 to 12 s each on 4 vCPUs (Intel Xeon).", "Our DFT code, PBEsol+U search for the lowest filling of the orbitals (10 atoms, 3×3×3 k-mesh, spin-polarised, light settings): 32 s on 4 vCPUs (Intel Xeon).", "Together these used 50 vCPU-minutes."]}}